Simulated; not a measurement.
{"formula": "C9H16ClCuNO8", "space_group": "P-1", "property": "orbital make-up of the electronic states", "method": {"name": "r²SCAN+rVV10, with Löwdin's projections of the states", "program": "our DFT code", "known_error": "In our tests on 61 crystals, our DFT code and VASP agreed within 0.05 eV on a centre and 1 point on a share nine times in ten, but another choice of orbitals often changes a share by 10 to 60% of itself, and typically moves a centre by 0.1 eV, or by 0.3 for an early metal's d and 0.7 for a metal's p."}, "notes": ["Our DFT code projects the states on free atoms' orbitals, made orthogonal by Löwdin's method, and our own script averages over energy, so counts and shares are approximate.", "A shell's centre is the mean energy of the middle 80% of its filled states, over all its element's atoms, and its marks are the means around their 10% and 90% points. Its count includes its share of the bonds, so a formally empty shell has one too.", "What a shell has below the lowest energy that is counted, as in the 2s bands of N, O and F, is left out, so its count can be short.", "Energies are from the valence-band top, and states are counted down to −12 eV. A shell may have gaps between its marks, so its centre is a mean and needn't be a level. Weight in a distant band can pull a mark far out, and the centre too.", "The shares of the highest filled and the lowest empty state are means over any states that are degenerate with them. Those within 0.3 eV can differ, since a flatter band nearby can outweigh that state.", "The rest of the states lies in shells that aren't named, such as most elements' outer s, or in no orbital, as between the atoms. Most metals' empty p shells aren't projected on, so their neighbours' counts and shares take in part of that weight.", "The remaining notes are on the crystal's structure and ground state.", "r²SCAN binds monovalent Cu in oxides too weakly against divalent Cu and the metal, by about 0.1 eV for each Cu atom in our test against measurement. So it makes Cu₂O unstable against CuO and Cu, though the real one is stable.", "Without a U, the gap in r²SCAN+rVV10 of a compound with moments on an open d shell can be several times too narrow.", "r²SCAN+rVV10 can choose the wrong magnetic order, or give one to a crystal that really has none."], "caution": "The crystal's structure or ground state is in some doubt; see the notes after the results.", "values": {"filled_shells": {"N 2p": {"electrons_per_atom": 2.6, "centre_eV": -6.15, "lower_mark_eV": -9.3, "upper_mark_eV": -2.7}, "H 1s": {"electrons_per_atom": 0.5, "centre_eV": -6.52, "lower_mark_eV": -8.9, "upper_mark_eV": -3.8}, "Cu 3d": {"electrons_per_atom": 9.2, "centre_eV": -1.87, "lower_mark_eV": -4.5, "upper_mark_eV": -0.5}, "C 2p": {"electrons_per_atom": 2.5, "centre_eV": -5.48, "lower_mark_eV": -9.0, "upper_mark_eV": -2.2}, "O 2p": {"electrons_per_atom": 4.9, "centre_eV": -4.22, "lower_mark_eV": -8.2, "upper_mark_eV": -1.4}, "Cl 3p": {"electrons_per_atom": 5.7, "centre_eV": -1.14, "lower_mark_eV": -1.9, "upper_mark_eV": -0.9}}, "shares_within_0.3_eV_of_the_valence_band_top_percent": {"O 2p": 47, "Cu 3d": 43, "C 2p": 3, "Cl 3p": 2, "the rest": 4}, "shares_within_0.3_eV_of_the_conduction_band_bottom_percent": {"Cu 3d": 65, "O 2p": 27, "C 2p": 3, "the rest": 5}, "shares_of_the_highest_filled_state_percent": {"Cu 3d": 57, "O 2p": 38, "C 2p": 1, "the rest": 3}, "shares_of_the_lowest_empty_state_percent": {"Cu 3d": 64, "O 2p": 26, "C 2p": 3, "the rest": 5}, "other_spins_edge_below_the_valence_band_top_eV": 0.17, "other_spins_edge_above_the_conduction_band_bottom_eV": 0.74, "top_and_bottom_have_opposite_spins": false}, "structure": {"cell": {"a": 8.832, "b": 8.728, "c": 10.114, "alpha": 79.34, "beta": 80.23, "gamma": 63.29}, "sites": [["N", "2i", 0.212, 0.079, 0.2837], ["H", "2i", 0.0059, 0.303, 0.3401], ["H", "2i", 0.0409, 0.214, 0.5845], ["H", "2i", 0.1271, 0.1161, 0.8249], ["H", "2i", 0.1392, 0.4039, 0.1558], ["H", "2i", 0.1515, 0.848, 0.1329], ["H", "2i", 0.1735, 0.3527, -0.009], ["H", "2i", 0.2124, 0.3492, 0.7269], ["H", "2i", 0.2333, 0.4537, 0.5848], ["H", "2i", 0.2598, 0.6562, 0.1966], ["H", "2i", 0.278, 0.0361, 0.0829], ["H", "2i", 0.2793, 0.9256, 0.6571], ["H", "2i", 0.3131, 0.0669, 0.8372], ["H", "2i", 0.3253, 0.547, 0.7289], ["H", "2i", 0.4191, 0.8528, 0.2375], ["H", "2i", 0.4719, 0.7439, 0.4803], ["H", "2i", 0.496, 0.576, 0.7169], ["Cu", "2i", 0.3246, 0.6612, 0.9429], ["C", "2i", 0.0074, 0.1612, 0.1188], ["C", "2i", 0.1061, 0.1807, 0.3772], ["C", "2i", 0.1279, 0.1286, 0.5125], ["C", "2i", 0.1846, 0.1409, 0.1387], ["C", "2i", 0.2144, 0.301, 0.0921], ["C", "2i", 0.2601, 0.9704, 0.5515], ["C", "2i", 0.3414, 0.9252, 0.3192], ["C", "2i", 0.3676, 0.8678, 0.4534], ["C", "2i", 0.4006, 0.2594, 0.0882], ["O", "2i", 0.0211, 0.9696, 0.8475], ["O", "2i", 0.0957, 0.6921, 0.9302], ["O", "2i", 0.2052, 0.1673, 0.8206], ["O", "2i", 0.2252, 0.4535, 0.6824], ["O", "2i", 0.2622, 0.7454, 0.1208], ["O", "2i", 0.3754, 0.6191, 0.7539], ["O", "2i", 0.4389, 0.3871, 0.0495], ["O", "2i", 0.4934, 0.8901, 0.8794], ["Cl", "2i", 0.2545, 0.492, 0.3686]], "relaxed_in": "r²SCAN+rVV10", "starting_structure": "a measured one from the Crystallography Open Database"}, "ground_state": {"method": "r²SCAN+rVV10", "program": "our DFT code", "energy_above_hull_meV_per_atom": 144, "magnetic_order": "ferromagnetic", "kind_of_order_is_decided_in_this_method": false}, "notes_on_the_results": {"notes": ["The remaining notes are on the crystal's structure and ground state.", "Its volume ends 5% smaller than in the measured structure from which it began. The calculation leaves out thermal and zero-point expansion.", "The magnetic order is undecided, since the lowest states are too close to rank with confidence."]}, "run_times": {"this_property": ["Our DFT code, r²SCAN+rVV10 single point with density of states (72 atoms, 48 k-points, 294-point k-mesh for the density of states, spin-polarised): 6.3 min on 16 vCPUs (AMD EPYC)."]}}